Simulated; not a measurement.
{"formula": "IrPt2Cu", "space_group": "R-3m", "property": "orbital make-up of the electronic states", "method": {"name": "r²SCAN, with Löwdin's projections of the states", "program": "our DFT code", "known_error": "In our tests on 61 crystals, our DFT code and VASP agreed within 0.05 eV on a centre and 1 point on a share nine times in ten, but another choice of orbitals often changes a share by 10 to 60% of itself, and typically moves a centre by 0.1 eV, or by 0.3 for an early metal's d and 0.7 for a metal's p."}, "notes": ["Our DFT code projects the states on free atoms' orbitals, made orthogonal by Löwdin's method, and our own script averages over energy, so counts and shares are approximate.", "A shell's centre is the mean energy of the middle 80% of its filled states, over all its element's atoms, and its marks are the means around their 10% and 90% points. Its count includes its share of the bonds, so a formally empty shell has one too.", "Energies are from the Fermi level, and states are counted down to −12 eV. A shell may have gaps between its marks, so its centre is a mean and needn't be a level. Weight in a distant band can pull a mark far out, and the centre too.", "Densities of states are of both spins, and are converged to about 5%, except beside narrow peaks and in dips. Those at the Fermi level are averaged over about 0.1 eV, so beside a steep edge they take in its tail.", "The rest of the states lies in shells that aren't named, such as most elements' outer s, or in no orbital, as between the atoms. Most metals' empty p shells aren't projected on, so their neighbours' counts and shares take in part of that weight.", "These states are calculated without spin–orbit coupling, which would split Ir 5d and Pt 5d."], "values": {"filled_shells": {"Ir 5d": {"electrons_per_atom": 7.9, "centre_eV": -3.5, "lower_mark_eV": -6.6, "upper_mark_eV": -0.6}, "Pt 5d": {"electrons_per_atom": 8.9, "centre_eV": -3.77, "lower_mark_eV": -6.4, "upper_mark_eV": -0.9}, "Cu 3d": {"electrons_per_atom": 9.7, "centre_eV": -2.48, "lower_mark_eV": -4.2, "upper_mark_eV": -1.2}}, "states_at_the_fermi_level_per_eV_per_atom": 0.99, "mean_states_per_eV_per_atom_in_ranges_from_the_fermi_level": {"−1.5 to 0 eV": 1.13, "−0.3 to 0 eV": 1.05, "0 to 0.3 eV": 1.08, "0 to 1.5 eV": 0.58}, "shares_at_the_fermi_level_percent": {"Pt 5d": 50, "Ir 5d": 36, "Cu 3d": 7, "the rest": 6}, "states_at_the_fermi_level_per_eV_per_atom_of_its_element": {"Ir 5d": 1.45, "Pt 5d": 1.0, "Cu 3d": 0.27}}, "structure": {"cell": {"a": 2.734, "c": 26.293}, "sites": [["Ir", "3a", 0, 0, 0], ["Pt", "6c", 0, 0, 0.2472], ["Cu", "3b", 0, 0, 0.5]], "relaxed_in": "r²SCAN", "starting_structure": "a calculated one from the Alexandria database"}, "ground_state": {"method": "r²SCAN", "program": "our DFT code", "energy_above_hull_meV_per_atom": 106, "magnetic_order": "none"}, "notes_on_the_results": {"notes": ["Within 1.5 eV of the Fermi level the density of states, per eV and atom and averaged over about 0.1 eV, is highest (1.64) at the lower end of that range. Within 1.5 eV of the Fermi level it is lowest (0.29) at the upper end of that range."]}, "run_times": {"this_property": ["Our DFT code, r²SCAN single point with density of states (4 atoms, 15×15×15 k-mesh, 28×28×28 k-mesh for the density of states): 24 s on 16 vCPUs (Intel Xeon)."]}}